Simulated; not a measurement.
{"material": "NiSi on AlN(0001)", "family": "contacts to nitride semiconductors", "design": {"semiconductor": "AlN", "face": "(0001)", "contact": "NiSi"}, "name": "NiSi on AlN(0001)", "semiconductor": "AlN", "semiconductor_face": "(0001)", "contact": "NiSi", "contact_structure": "MnP type", "contact_space_group": "Pnma", "spin": "none, so any magnetic order is left out", "terminating_element": null, "segregated_element": null, "method": "Periodic cells of alternating semiconductor and contact, each with two interfaces and its own orientation of the contact, which takes the strain. The learned potential PET-MAD chose each cell's endings and arrangement. Our DFT code then relaxed all but the semiconductor's middle in r²SCAN (PAW, 480 eV). A barrier joins r²SCAN's Fermi level to the bulk's HSE06 band edges through the electrostatic potential in that middle, with spin–orbit coupling in the valence edge. It is the named face's, and the interface energy is the mean of that face's and the opposite one's. The interface energy is against the bulk semiconductor and the strained contact, whose strain energy is the learned potential's, at the chemical potentials given, which are in the middle of any range that is left free, and against the pure element for any added atoms. That with no reservoir has each cell at the potentials that favour it least, of those that the two crystals allow. A relaxation has settled once its forces are under 0.12 eV/Å and the next step promises under 0.03 eV, or once they are under 0.35 eV/Å and two steps have gained under 0.03 eV.", "check_against_measurements": {"summary": "This method failed its comparison with measurements on such contacts. Against published electron barriers of 13 contacts on GaN and AlN, it was 1.16 eV off (root mean square), though studies of n-type and p-type layers differ by more than that among themselves. Within one study, the difference between two contacts was 1.00 eV off, which is worse than the 0.42 eV of predicting none. AlGaN₂, BN, most compounds and interface energies are unchecked. That comparison came before the search was made to favour stoichiometric faces, and a rerun of most of its cases was still worse than predicting none. The calculated gaps of GaN and AlN are 3.15 and 5.61 eV, against a measured 3.43 (Liu et al., MRS Proceedings) and 6.02 (Physical Review B 82, 075208, 2010). So these values are this method's, and aren't known to be a real contact's.", "properties": {}}, "notes": ["on this polar face the barrier is rough, as the potential's slope in the semiconductor's middle is followed in a straight line to the face", "every interface is clean and at 0 K; the search lets the outer 3 to 4 Å of each crystal mix, which for a reactive metal can take up most or all of the contact, as that may be only 11 Å thick", "the search is short and can miss the lowest arrangement, and the barriers have no image lowering or band bending", "the k-mesh is shifted to leave out the zone's centre, so states at a band's very edge aren't sampled; a negative barrier means that the Fermi level lies in the band, and its size is rough", "VASP supplied the band edges' small steps from the k-mesh to the true extrema, and the spin–orbit shift", "in choosing the cells, any more or less N than a stoichiometric face has was priced at whichever end of the semiconductor's range of chemical potentials favours it least", "the search could add or remove outer atoms, so the element that meets the contact needn't be the one that usually ends this face"], "electron_barrier_eV": 2.63, "hole_barrier_eV": 2.97, "hse06_band_gap_eV": 5.61, "interface_energy_J_per_m2": 2.19, "interface_energy_with_no_reservoir_J_per_m2": 2.31, "values_are": "means over the cells", "cells_without_a_result": 0, "barrier_standard_error_eV": 0.19, "barrier_standard_error_is": "from the 0.27 eV by which such a contact's cells usually scatter", "chemical_potentials_against_the_elements_eV": {"Al": -1.63, "N": -1.63, "Ni": -0.48, "Si": -0.48}, "cells": [{"contact_face": "(011)", "contact_strains_percent": [5.3, -4.4], "area_angstrom2": 33.4, "formula": "Al36N36Ni17Si18", "electron_barrier_eV": 2.62, "hole_barrier_eV": 2.98, "interface_energy_J_per_m2": 2.07, "rough_electron_barrier_at_the_opposite_face_eV": 1.17, "k_mesh": [6, 4, 1], "largest_force_eV_per_angstrom": 0.044, "relaxation_settled": true, "thickest_mixed_layer_angstrom": 0.0, "contact_atoms": 35, "contact_atoms_over_3.6_angstrom_from_the_semiconductors": 22, "structure_from_the_learned_potential": {"lattice_angstrom": [[0.0, 5.38, 0.0], [-6.212, 0.0, 0.0], [-0.017, -2.634, 35.234]], "species": ["Si", "Si", "Ni", "Ni", "Ni", "Ni", "Si", "Si", "Si", "Si", "N", "N", "N", "N", "Al", "Al", "Al", "Al", "N", "N", "N", "N", "Al", "Al", "Al", "Al", "N", "N", "N", "N", "Al", "Al", "Al", "Al", "N", "N", "N", "N", "Al", "Al", "Al", "Al", "N", "N", "N", "N", "Al", "Al", "Al", "Al", "N", "N", "N", "N", "Al", "Al", "Al", "Al", "N", "N", "N", "N", "Al", "Al", "Al", "Al", "N", "N", "N", "N", "Al", "Al", "Al", "Al", "N", "N", "N", "N", "Al", "Al", "Al", "Al", "Ni", "Si", "Si", "Ni", "Ni", "Ni", "Ni", "Si", "Si", "Si", "Si", "Ni", "Ni", "Ni", "Ni", "Si", "Si", "Si", "Si", "Ni", "Ni", "Ni", "Ni", "Si", "Si"], "cartesian_positions_angstrom": [[-3.092, 2.39, -14.516], [-6.17, 3.133, -14.353], [-4.949, 1.329, -13.586], [-1.828, 4.19, -13.534], [-1.229, 1.335, -13.432], [-4.367, 4.206, -13.347], [-6.193, 5.201, -12.319], [-3.075, 0.37, -12.249], [-4.304, 2.591, -11.906], [-1.958, 2.694, -11.918], [-6.208, 5.345, -10.423], [-3.089, 0.031, -10.368], [-1.544, 2.695, -10.193], [-4.685, 2.662, -10.181], [-4.653, 4.5, -9.707], [-1.545, 4.51, -9.684], [-0.013, 1.748, -9.672], [-3.106, 1.772, -9.593], [-4.657, 4.495, -7.829], [-1.55, 4.497, -7.815], [-0.006, 1.774, -7.804], [-3.106, 1.786, -7.754], [-4.668, 2.693, -7.173], [-1.548, 2.694, -7.165], [-6.209, -0.003, -7.156], [-3.107, 5.373, -7.149], [-3.107, 5.373, -5.282], [-4.664, 2.693, -5.296], [0.001, -0.003, -5.286], [-1.55, 2.693, -5.291], [-4.66, 4.481, -4.659], [-0.0, 1.794, -4.664], [-1.552, 4.482, -4.66], [-3.108, 1.795, -4.669], [-4.659, 4.483, -2.781], [0.0, 1.793, -2.781], [-1.553, 4.483, -2.781], [-3.106, 1.793, -2.781], [-3.106, 5.38, -2.193], [-4.659, 2.69, -2.193], [0.0, 0.0, -2.193], [-1.553, 2.69, -2.193], [-3.106, 5.38, -0.294], [-4.659, 2.69, -0.294], [0.0, 0.0, -0.294], [-1.553, 2.69, -0.294], [-4.659, 4.483, 0.294], [0.0, 1.793, 0.294], [-1.553, 4.483, 0.294], [-3.106, 1.793, 0.294], [-4.659, 4.483, 2.193], [0.0, 1.793, 2.193], [-1.553, 4.483, 2.193], [-3.106, 1.793, 2.193], [-3.106, 5.38, 2.781], [-4.659, 2.69, 2.781], [0.0, 0.0, 2.781], [-1.553, 2.69, 2.781], [-3.108, 5.381, 4.695], [-4.658, 2.691, 4.689], [0.004, 0.001, 4.697], [-1.553, 2.687, 4.679], [-4.657, 4.478, 5.27], [-0.002, 1.801, 5.261], [-1.553, 4.475, 5.254], [-3.104, 1.8, 5.262], [-1.551, 4.473, 7.158], [-0.005, 1.81, 7.175], [-3.1, 1.806, 7.177], [-4.655, 4.469, 7.205], [-0.015, 0.014, 7.7], [-3.085, 0.012, 7.711], [-4.657, 2.662, 7.758], [-1.555, 2.698, 7.78], [-0.01, 0.025, 9.59], [-3.084, 0.01, 9.605], [-4.658, 2.64, 9.73], [-1.558, 2.713, 9.727], [-4.658, 4.511, 10.018], [-1.536, 4.522, 10.246], [-0.052, 1.756, 10.351], [-3.06, 1.74, 10.383], [-4.689, 3.0, 11.842], [-1.585, 0.513, 12.454], [-4.678, 5.106, 12.498], [-3.44, 1.449, 13.187], [-0.415, 4.115, 13.196], [-5.939, 1.394, 13.369], [-2.847, 4.204, 13.547], [-1.592, 2.409, 14.194], [-4.746, 3.152, 14.179], [-6.177, 5.165, 15.133], [-3.023, 0.481, 15.186], [-1.801, 4.091, 15.929], [-4.937, 1.509, 15.883], [-1.223, 1.447, 16.298], [-4.331, 4.175, 16.211], [-6.192, 3.184, 17.087], [-3.126, 2.426, 17.033], [-1.533, 5.11, 17.963], [-4.686, 0.492, 17.933], [-3.454, 4.132, 18.671], [-0.339, 1.471, 18.765], [-2.849, 1.41, 19.094], [-5.951, 4.206, 19.162], [-1.652, 3.162, 19.8], [-4.727, 2.447, 19.829]]}, "structure_relaxed_in_r2scan": {"lattice_angstrom": [[0.0, 5.38, 0.0], [-6.212, 0.0, 0.0], [-0.052, -2.644, 35.248]], "species": ["Si", "Si", "Ni", "Ni", "Ni", "Ni", "Si", "Si", "Si", "Si", "N", "N", "N", "N", "Al", "Al", "Al", "Al", "N", "N", "N", "N", "Al", "Al", "Al", "Al", "N", "N", "N", "N", "Al", "Al", "Al", "Al", "N", "N", "N", "N", "Al", "Al", "Al", "Al", "N", "N", "N", "N", "Al", "Al", "Al", "Al", "N", "N", "N", "N", "Al", "Al", "Al", "Al", "N", "N", "N", "N", "Al", "Al", "Al", "Al", "N", "N", "N", "N", "Al", "Al", "Al", "Al", "N", "N", "N", "N", "Al", "Al", "Al", "Al", "Ni", "Si", "Si", "Ni", "Ni", "Ni", "Ni", "Si", "Si", "Si", "Si", "Ni", "Ni", "Ni", "Ni", "Si", "Si", "Si", "Si", "Ni", "Ni", "Ni", "Ni", "Si", "Si"], "cartesian_positions_angstrom": [[-3.054, 2.398, -14.471], [-6.15, 3.094, -14.371], [-4.918, 1.322, -13.569], [-1.789, 4.172, -13.513], [-1.212, 1.321, -13.378], [-4.399, 4.214, -13.288], [-6.199, 5.176, -12.286], [-3.078, 0.397, -12.252], [-4.283, 2.597, -11.874], [-1.947, 2.676, -11.878], [-6.212, 5.357, -10.377], [-3.09, 0.035, -10.331], [-1.546, 2.703, -10.129], [-4.686, 2.662, -10.129], [-4.653, 4.502, -9.728], [-1.548, 4.519, -9.687], [-0.015, 1.749, -9.669], [-3.108, 1.774, -9.597], [-4.657, 4.496, -7.803], [-1.55, 4.498, -7.781], [-0.006, 1.775, -7.769], [-3.106, 1.785, -7.728], [-4.668, 2.696, -7.187], [-1.548, 2.695, -7.177], [-6.207, -0.002, -7.163], [-3.108, 5.373, -7.158], [-3.107, 5.376, -5.268], [-4.663, 2.696, -5.284], [0.001, -0.001, -5.271], [-1.551, 2.694, -5.278], [-4.66, 4.482, -4.672], [0.0, 1.795, -4.679], [-1.552, 4.482, -4.673], [-3.108, 1.796, -4.684], [-4.659, 4.483, -2.781], [0.0, 1.793, -2.781], [-1.553, 4.483, -2.781], [-3.106, 1.793, -2.781], [-3.106, 5.38, -2.193], [-4.659, 2.69, -2.193], [0.0, 0.0, -2.193], [-1.553, 2.69, -2.193], [-3.106, 5.38, -0.294], [-4.659, 2.69, -0.294], [0.0, 0.0, -0.294], [-1.553, 2.69, -0.294], [-4.659, 4.483, 0.294], [0.0, 1.793, 0.294], [-1.553, 4.483, 0.294], [-3.106, 1.793, 0.294], [-4.659, 4.483, 2.193], [0.0, 1.793, 2.193], [-1.553, 4.483, 2.193], [-3.106, 1.793, 2.193], [-3.106, 5.38, 2.781], [-4.659, 2.69, 2.781], [0.0, 0.0, 2.781], [-1.553, 2.69, 2.781], [-3.11, 5.385, 4.68], [-4.661, 2.694, 4.674], [-0.0, 0.006, 4.682], [-1.556, 2.693, 4.669], [-4.661, 4.481, 5.279], [-0.004, 1.805, 5.274], [-1.556, 4.482, 5.268], [-3.107, 1.803, 5.275], [-1.558, 4.481, 7.156], [-0.01, 1.815, 7.17], [-3.107, 1.81, 7.17], [-4.662, 4.476, 7.183], [-0.015, 0.018, 7.729], [-3.099, 0.016, 7.74], [-4.663, 2.674, 7.794], [-1.562, 2.704, 7.806], [-0.012, 0.03, 9.597], [-3.101, 0.016, 9.61], [-4.664, 2.657, 9.718], [-1.569, 2.728, 9.725], [-4.667, 4.524, 10.1], [-1.547, 4.536, 10.272], [-0.065, 1.767, 10.366], [-3.061, 1.748, 10.408], [-4.717, 2.929, 11.885], [-1.574, 0.488, 12.446], [-4.708, 5.069, 12.548], [-3.449, 1.4, 13.216], [-0.415, 4.096, 13.274], [-5.954, 1.366, 13.465], [-2.856, 4.181, 13.553], [-1.622, 2.384, 14.197], [-4.731, 3.12, 14.224], [-6.141, 5.124, 15.195], [-3.044, 0.435, 15.218], [-1.798, 4.066, 15.947], [-4.928, 1.486, 15.961], [-1.216, 1.401, 16.295], [-4.315, 4.15, 16.285], [-6.193, 3.155, 17.076], [-3.091, 2.408, 17.053], [-1.48, 5.081, 17.994], [-4.604, 0.445, 18.002], [-3.379, 4.079, 18.731], [-0.265, 1.46, 18.739], [-2.768, 1.383, 19.104], [-5.882, 4.161, 19.144], [-1.576, 3.129, 19.862], [-4.668, 2.399, 19.888]]}}, {"contact_face": "(110)", "contact_strains_percent": [1.7, -3.4], "area_angstrom2": 33.4, "formula": "Al36N36Ni19Si18", "electron_barrier_eV": 2.64, "hole_barrier_eV": 2.96, "interface_energy_J_per_m2": 2.32, "rough_electron_barrier_at_the_opposite_face_eV": 1.94, "k_mesh": [6, 4, 1], "largest_force_eV_per_angstrom": 0.037, "relaxation_settled": true, "thickest_mixed_layer_angstrom": 0.0, "contact_atoms": 37, "contact_atoms_over_3.6_angstrom_from_the_semiconductors": 25, "structure_from_the_learned_potential": {"lattice_angstrom": [[0.0, 5.38, 0.0], [-6.212, 0.0, 0.0], [0.66, 2.642, 35.908]], "species": ["Si", "Si", "Ni", "Ni", "Si", "Ni", "Ni", "Si", "Si", "Si", "N", "N", "N", "N", "Al", "Al", "Al", "Al", "N", "N", "N", "N", "Al", "Al", "Al", "Al", "N", "N", "N", "N", "Al", "Al", "Al", "Al", "N", "N", "N", "N", "Al", "Al", "Al", "Al", "N", "N", "N", "N", "Al", "Al", "Al", "Al", "N", "N", "N", "N", "Al", "Al", "Al", "Al", "N", "N", "N", "N", "Al", "Al", "Al", "Al", "N", "N", "N", "N", "Al", "Al", "Al", "Al", "N", "N", "N", "N", "Al", "Al", "Al", "Al", "Ni", "Ni", "Ni", "Si", "Si", "Ni", "Ni", "Si", "Si", "Ni", "Ni", "Si", "Si", "Ni", "Ni", "Si", "Si", "Ni", "Ni", "Si", "Si", "Ni", "Ni", "Si", "Si", "Ni", "Ni"], "cartesian_positions_angstrom": [[-1.192, 0.196, -14.913], [-5.018, 1.147, -14.375], [-5.788, 4.212, -13.86], [-2.637, 1.598, -13.657], [-3.693, 3.599, -13.334], [-1.773, 4.626, -13.016], [-4.94, 2.077, -12.288], [-1.096, 2.601, -12.171], [-6.154, 0.2, -12.021], [-3.434, 0.267, -11.97], [-1.508, 2.679, -10.351], [-4.654, 2.678, -10.266], [-0.012, 5.366, -10.244], [-3.142, 0.037, -10.233], [-1.574, 4.471, -9.693], [-3.108, 1.849, -9.664], [-4.678, 4.431, -9.657], [-6.169, 1.807, -9.636], [-1.562, 4.474, -7.813], [-3.089, 1.804, -7.787], [-4.663, 4.479, -7.78], [-0.004, 1.79, -7.768], [-3.108, 0.004, -7.177], [-0.008, 5.374, -7.168], [-4.654, 2.686, -7.161], [-1.55, 2.692, -7.153], [-3.106, 5.38, -5.29], [-4.657, 2.687, -5.279], [-0.004, -0.004, -5.284], [-1.552, 2.692, -5.275], [-4.659, 4.482, -4.673], [0.001, 1.792, -4.67], [-1.556, 4.484, -4.667], [-3.105, 1.792, -4.67], [-4.659, 4.483, -2.781], [0.0, 1.793, -2.781], [-1.553, 4.483, -2.781], [-3.106, 1.793, -2.781], [-3.106, 5.38, -2.193], [-4.659, 2.69, -2.193], [0.0, 0.0, -2.193], [-1.553, 2.69, -2.193], [-3.106, 5.38, -0.294], [-4.659, 2.69, -0.294], [0.0, 0.0, -0.294], [-1.553, 2.69, -0.294], [-4.659, 4.483, 0.294], [0.0, 1.793, 0.294], [-1.553, 4.483, 0.294], [-3.106, 1.793, 0.294], [-4.659, 4.483, 2.193], [0.0, 1.793, 2.193], [-1.553, 4.483, 2.193], [-3.106, 1.793, 2.193], [-3.106, 5.38, 2.781], [-4.659, 2.69, 2.781], [0.0, 0.0, 2.781], [-1.553, 2.69, 2.781], [-3.106, 5.381, 4.689], [-4.66, 2.69, 4.69], [0.003, -0.001, 4.687], [-1.556, 2.69, 4.697], [-4.657, 4.484, 5.262], [0.001, 1.79, 5.26], [-1.552, 4.49, 5.258], [-3.111, 1.791, 5.265], [-6.213, 1.789, 7.174], [-1.547, 4.497, 7.174], [-4.652, 4.485, 7.181], [-3.118, 1.787, 7.189], [-1.556, 2.699, 7.704], [-4.673, 2.697, 7.743], [-6.201, 5.38, 7.749], [-3.102, 5.371, 7.746], [-1.567, 2.711, 9.605], [-4.689, 2.692, 9.668], [-6.177, 5.37, 9.689], [-3.1, 5.362, 9.705], [-3.126, 1.814, 10.163], [-0.042, 1.801, 10.249], [-1.501, 4.466, 10.278], [-4.656, 4.46, 10.327], [-2.889, 0.097, 11.938], [-2.224, 2.522, 12.27], [-0.49, 0.82, 12.498], [-6.177, 3.021, 12.655], [-3.917, 3.796, 12.96], [-4.474, 1.569, 13.485], [-1.494, 4.301, 13.72], [-2.273, 1.073, 14.0], [-5.878, 0.044, 14.482], [-0.474, 2.25, 14.903], [-3.678, 4.912, 14.982], [-4.372, 2.729, 15.442], [-1.907, 3.728, 15.897], [-2.605, 1.539, 16.338], [-5.782, 4.23, 16.415], [-0.301, 1.045, 16.847], [-4.028, 0.055, 17.297], [-4.747, 2.225, 17.766], [-1.725, 4.924, 17.83], [-2.477, 2.739, 18.318], [0.018, 3.7, 18.663], [-0.738, 1.54, 19.154], [-3.883, 4.233, 19.246], [-4.613, 1.046, 19.737], [-2.153, 0.036, 20.187], [-2.884, 2.223, 20.698], [-6.105, 4.945, 20.55]]}, "structure_relaxed_in_r2scan": {"lattice_angstrom": [[0.0, 5.38, 0.0], [-6.212, 0.0, 0.0], [0.568, 2.628, 35.891]], "species": ["Si", "Si", "Ni", "Ni", "Si", "Ni", "Ni", "Si", "Si", "Si", "N", "N", "N", "N", "Al", "Al", "Al", "Al", "N", "N", "N", "N", "Al", "Al", "Al", "Al", "N", "N", "N", "N", "Al", "Al", "Al", "Al", "N", "N", "N", "N", "Al", "Al", "Al", "Al", "N", "N", "N", "N", "Al", "Al", "Al", "Al", "N", "N", "N", "N", "Al", "Al", "Al", "Al", "N", "N", "N", "N", "Al", "Al", "Al", "Al", "N", "N", "N", "N", "Al", "Al", "Al", "Al", "N", "N", "N", "N", "Al", "Al", "Al", "Al", "Ni", "Ni", "Ni", "Si", "Si", "Ni", "Ni", "Si", "Si", "Ni", "Ni", "Si", "Si", "Ni", "Ni", "Si", "Si", "Ni", "Ni", "Si", "Si", "Ni", "Ni", "Si", "Si", "Ni", "Ni"], "cartesian_positions_angstrom": [[-1.173, 0.197, -14.862], [-4.992, 1.137, -14.349], [-5.765, 4.237, -13.814], [-2.63, 1.566, -13.631], [-3.641, 3.58, -13.294], [-1.75, 4.669, -12.936], [-4.962, 2.114, -12.261], [-1.11, 2.611, -12.177], [-6.111, 0.213, -11.995], [-3.475, 0.245, -11.95], [-1.513, 2.668, -10.328], [-4.65, 2.687, -10.202], [-0.007, 5.369, -10.208], [-3.153, 0.043, -10.2], [-1.577, 4.467, -9.724], [-3.106, 1.851, -9.66], [-4.68, 4.435, -9.634], [-6.171, 1.81, -9.643], [-1.563, 4.472, -7.805], [-3.088, 1.802, -7.759], [-4.666, 4.483, -7.747], [-0.006, 1.789, -7.748], [-3.104, 0.003, -7.181], [-0.014, 5.375, -7.174], [-4.655, 2.685, -7.17], [-1.549, 2.695, -7.16], [-3.104, 5.38, -5.279], [-4.658, 2.687, -5.272], [-0.006, -0.002, -5.274], [-1.552, 2.695, -5.267], [-4.66, 4.482, -4.684], [0.0, 1.793, -4.68], [-1.556, 4.484, -4.674], [-3.105, 1.793, -4.679], [-4.659, 4.483, -2.781], [0.0, 1.793, -2.781], [-1.553, 4.483, -2.781], [-3.106, 1.793, -2.781], [-3.106, 5.38, -2.193], [-4.659, 2.69, -2.193], [0.0, 0.0, -2.193], [-1.553, 2.69, -2.193], [-3.106, 5.38, -0.294], [-4.659, 2.69, -0.294], [0.0, 0.0, -0.294], [-1.553, 2.69, -0.294], [-4.659, 4.483, 0.294], [0.0, 1.793, 0.294], [-1.553, 4.483, 0.294], [-3.106, 1.793, 0.294], [-4.659, 4.483, 2.193], [0.0, 1.793, 2.193], [-1.553, 4.483, 2.193], [-3.106, 1.793, 2.193], [-3.106, 5.38, 2.781], [-4.659, 2.69, 2.781], [0.0, 0.0, 2.781], [-1.553, 2.69, 2.781], [-3.102, 5.381, 4.677], [-4.655, 2.692, 4.677], [0.008, 0.001, 4.675], [-1.549, 2.691, 4.683], [-4.652, 4.483, 5.275], [0.008, 1.791, 5.273], [-1.545, 4.49, 5.268], [-3.105, 1.793, 5.274], [-6.2, 1.788, 7.17], [-1.537, 4.496, 7.164], [-4.645, 4.481, 7.175], [-3.106, 1.792, 7.173], [-1.544, 2.699, 7.733], [-4.658, 2.692, 7.78], [-6.193, 5.379, 7.779], [-3.092, 5.377, 7.766], [-1.542, 2.712, 9.605], [-4.669, 2.689, 9.683], [-6.17, 5.368, 9.694], [-3.084, 5.375, 9.675], [-3.096, 1.819, 10.233], [-0.033, 1.796, 10.296], [-1.503, 4.468, 10.308], [-4.631, 4.472, 10.338], [-2.896, 0.083, 12.001], [-2.311, 2.544, 12.37], [-0.533, 0.855, 12.572], [-6.242, 3.016, 12.69], [-4.025, 3.838, 12.974], [-4.502, 1.563, 13.558], [-1.516, 4.301, 13.781], [-2.317, 1.05, 14.052], [-5.909, 0.049, 14.526], [-0.516, 2.234, 14.944], [-3.713, 4.895, 15.046], [-4.405, 2.719, 15.503], [-1.941, 3.705, 15.935], [-2.645, 1.53, 16.405], [-5.819, 4.22, 16.475], [-0.338, 1.034, 16.89], [-4.066, 0.049, 17.344], [-4.781, 2.21, 17.83], [-1.763, 4.91, 17.883], [-2.512, 2.737, 18.36], [-0.029, 3.675, 18.702], [-0.778, 1.523, 19.181], [-3.928, 4.22, 19.283], [-4.658, 1.021, 19.801], [-2.205, 0.041, 20.226], [-2.93, 2.216, 20.726], [-6.168, 4.928, 20.581]]}}], "notes_on_the_results": {"notes": ["the search could add or remove atoms at the chemical potentials given, as if from a reservoir, and the interface energy includes what that gained; had the two crystals been their only source, with pure elements left over, the same cells would give 2.31 J/m², or less if those elements reacted in turn"]}, "run_times": ["structure search with the learned potential PET-MAD, 2 runs (107 to 109 atoms): 708 to 747 s each on 16 vCPUs (AMD EPYC).", "r²SCAN relaxation in our DFT code, 2 runs (107 to 109 atoms): 100 to 104 s each on 16 vCPUs (AMD EPYC).", "r²SCAN single point in our DFT code (107 atoms): 264 s on 16 vCPUs (AMD EPYC).", "r²SCAN single point in our DFT code (109 atoms): 66 s on 16 vCPUs (AMD EPYC)."]}